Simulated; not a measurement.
{"formula": "MnCoGe", "space_group": "Pnma", "property": "dilute substitutional solute", "of": {"solute": "Hf"}, "method": {"name": "r²SCAN supercell, relaxed in a fixed cell and corrected for its strain", "program": "dft", "known_error": "In pure non-magnetic metals, plain r²SCAN missed 22 measured heats of solution by 0.13 eV on average and up to 0.5, 32 changes of volume by 0.6 Å³ and up to 3.8, with transition metals' the worst, and 18 bindings with a vacancy by 0.07 eV and up to 0.2, and all three heats at saturation were 0.3 to 0.7 eV too high; no compound was checked; no magnet was checked in this functional."}, "notes": ["One atom of Hf took the place of one of Mn or Ge or Co in a ferromagnetic supercell of 72 atoms that repeats every 9.8 Å, and the atoms were relaxed in the fixed cell. Each of three unlike sites was calculated.", "The remaining notes are on the crystal's structure and ground state.", "A real form can lie above another if it is made at high pressure or temperature. DFT can also misrank two forms, as r²SCAN puts rutile above anatase, and hcp Co above bcc.", "r²SCAN puts the magnetic metals Cr, Fe and Co too low in energy beside many of their compounds, so one that has been made can seem unstable, most of all where that element is among its competing phases.", "r²SCAN can give a metal moments that are too large, or that the real one lacks, and can choose the wrong order.", "r²SCAN's large moments on Mn made several metals' volumes over 5% too large in our tests."], "caution": "Some of these results are doubtful; see the notes after them.", "structure": {"cell": {"a": 5.903, "b": 3.828, "c": 6.89}, "sites": [["Mn", "4c", 0.0147, 0.25, 0.194], ["Co", "4c", 0.161, 0.25, 0.558], ["Ge", "4c", 0.2707, 0.25, 0.882]], "relaxed_in": "r²SCAN", "starting_structure": "a calculated one from the Materials Project"}, "values": {"replaces": "Mn", "heat_of_solution_from_its_element_eV": -1.09, "chemical_potential_of_the_replaced_atom_for_that_heat_from_its_element_eV": -0.31, "heat_of_solution_at_saturation_eV": 0.5, "change_of_volume_Å3_per_solute_atom": 8.4, "solute_moment_μB": -0.1}, "ground_state": {"method": "r²SCAN", "program": "dft", "energy_above_hull_meV_per_atom": 21, "magnetic_order": "ferromagnetic"}, "notes_on_the_results": {"notes": ["Its heat of solution on Mn is −1.09 eV, counted from hcp Hf (space group P6_3/mmc), so dissolving it gives off heat. That is for the growth of the host that favours the solute most, with a chemical potential, counted from the element at 0 K, of −0.31 eV for Mn, in equilibrium with elemental Ge and solid Mn₅Ge₃ from the Materials Project. The heat would be 1.46 eV on Ge and 1.50 eV on Co, in the growth that favours each. At saturation the heat on Mn is 0.50 eV, with chemical potentials, counted from the elements at 0 K, of −1.59 eV for Hf and −0.31 eV for Mn, in equilibrium with elemental Ge, solid Mn₅Ge₃ from the Materials Project and solid HfMnGe from the Materials Project. The higher the heat at saturation, the less dissolves.", "With the Hf on Mn, relaxing moves the nearest atoms: 5 Ge by 0.09 Å outwards on average; 6 Co by 0.01 Å outwards; 2 Mn by 0.05 Å outwards. The Hf ends 0.02 Å off the site, and as nearest neighbours has 6 Co at 2.68 to 2.86 Å, 5 Ge at 2.69 to 2.73 Å and 2 Mn at 3.08 to 3.13 Å. By the cell's stress and the host's bulk modulus, each atom of Hf would swell the crystal by 8.4 Å³, or 65% of a mean atom's volume. For the fixed cell's strain, 0.02 eV has been taken off its energy there. For a large misfit, larger cells changed the heats by up to 0.2 eV in our three tests, and may change them by more. The Hf has a moment of 0.10 μB, against the host's. It changes the crystal's net moment by −3.03 μB.", "On Ge the Hf would change the volume by +8.4 Å³, has a moment of 0.24 μB against the host's, and has 4 Co at 2.42 to 2.62 Å and 5 Mn at 2.64 to 2.90 Å.", "With the Hf on Co, a check fails. It changes the moments of atoms over 5.0 Å away by up to 0.3 μB, so the supercell has left the crystal's magnetic state. That bears only on a much dearer site's figure.", "No site between the atoms was calculated. Each cell was relaxed again after the Hf had been pushed 0.3 Å off its place, so that no symmetry could hold it. That gained no more than 0.02 eV. A lower form may still have been missed. Zero-point motion and the entropy of vibrations are left out.", "The remaining notes are on the crystal's structure and ground state.", "The crystal lies 21 meV per atom above another structure of this formula, one built by analogy with a form of MnRhGe, in space group Ima2."]}, "run_times": {"this_property": ["Choice of a supercell: 2 s on 16 vCPUs (Intel Xeon).", "r²SCAN single point (12 atoms, 960 k-points, spin-polarised): 2.5 min on 4 vCPUs (Intel Xeon 6975P-C).", "r²SCAN single point, 4 runs (spin-polarised): from 44 s (12 atoms, 960 k-points) to 17 min (72 atoms, 160 k-points) on 16 vCPUs (AMD EPYC), summing to 32 min.", "r²SCAN single point (72 atoms, 160 k-points, spin-polarised): 9.4 min on 32 vCPUs (Intel Xeon).", "r²SCAN relaxation in a fixed cell, 9 runs (72 atoms, 18 k-points, spin-polarised): from 3.8 min (5 steps) to 7.9 min (10 steps) on 16 vCPUs (AMD EPYC), summing to 44 min.", "Together these used 25 vCPU-hours.", "Its runs, timed or not, include those on the perfect crystal, but not any shared ones behind its elements' energies and its competing phases."]}}